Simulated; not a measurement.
{"formula": "Na2Ni(CN)4·3H2O", "space_group": "P-1", "property": "band gap", "method": {"name": "HSE06, without phonons or spin–orbit coupling, but for the values that name the coupling", "program": "dft", "known_error": "In our tests on eight compounds of Cr, Fe, Co or Ni without moments, HSE06's gap was always wider than the measured one, by 0.5 to 2.3 eV, about as much as it lay above plain r²SCAN's."}, "notes": ["If this gap lies between the filled and the empty d levels of Ni, HSE06 may overstate it, since in pyrite it sets such levels over 1 eV farther apart than GW does (Zhang and Jiang, 2021, Front. Chem. 9, 747972).", "Coordinates of k are in the reciprocal axes of the conventional cell."], "caution": "The crystal's structure or ground state is in some doubt; see the notes after the results.", "structure": {"cell": {"a": 7.03, "b": 8.769, "c": 15.044, "alpha": 89.44, "beta": 87.59, "gamma": 83.23}, "sites": [["Na", "1a", 0, 0, 0], ["Na", "1g", 0, 0.5, 0.5], ["Na", "2i", 0.2362, 0.0691, 0.1942], ["Na", "2i", 0.3171, 0.4227, 0.311], ["Na", "2i", 0.4544, 0.2571, 0.7564], ["Ni", "2i", 0.2464, 0.511, 0.9877], ["Ni", "2i", 0.2483, 0.9902, 0.5165], ["C", "2i", 0.1929, 0.465, 0.8734], ["C", "2i", 0.2137, 0.316, 0.0241], ["C", "2i", 0.2202, 0.7932, 0.5502], ["C", "2i", 0.2384, 0.0437, 0.634], ["C", "2i", 0.2744, 0.1876, 0.4824], ["C", "2i", 0.2631, 0.9343, 0.3996], ["C", "2i", 0.2781, 0.7093, 0.9565], ["C", "2i", 0.3009, 0.5531, 0.1018], ["O", "2i", 0.033, 0.8896, 0.1438], ["O", "2i", 0.0544, 0.6108, 0.3564], ["O", "2i", 0.0567, 0.2796, 0.2648], ["O", "2i", 0.4619, 0.4194, 0.6312], ["O", "2i", 0.4992, 0.2111, 0.2393], ["O", "2i", 0.4961, 0.9077, 0.1196], ["N", "2i", 0.16, 0.4358, 0.8006], ["N", "2i", 0.1923, 0.1936, 0.0499], ["N", "2i", 0.2005, 0.6686, 0.5732], ["N", "2i", 0.2369, 0.0717, 0.7095], ["N", "2i", 0.2869, 0.3132, 0.4594], ["N", "2i", 0.2993, 0.8364, 0.9394], ["N", "2i", 0.2767, 0.8968, 0.3253], ["N", "2i", 0.3331, 0.582, 0.1746], ["H", "2i", 0.0165, 0.6435, 0.7709], ["H", "2i", 0.0222, 0.7244, 0.6809], ["H", "2i", 0.0334, 0.3928, 0.6918], ["H", "2i", 0.0735, 0.1024, 0.812], ["H", "2i", 0.095, 0.7859, 0.1508], ["H", "2i", 0.1025, 0.7095, 0.3495], ["H", "2i", 0.3567, 0.497, 0.6161], ["H", "2i", 0.4168, 0.0197, 0.9012], ["H", "2i", 0.4145, 0.8671, 0.7322], ["H", "2i", 0.4356, 0.7729, 0.8175], ["H", "2i", 0.4554, 0.8652, 0.0654], ["H", "2i", 0.5074, 0.6337, 0.4244]], "relaxed_in": "r²SCAN+rVV10", "starting_structure": "a measured one from the Crystallography Open Database"}, "values": {"band_gap_eV": 3.97, "gap_type": "direct", "valence_top_at": "Γ", "conduction_bottom_at": "Γ", "least_direct_gap_eV": 3.97, "band_gap_with_spin_orbit_eV": 3.96}, "ground_state": {"method": "r²SCAN+rVV10", "program": "dft", "energy_above_hull_meV_per_atom": 172, "band_gap_eV": 2.27, "magnetic_order": "none"}, "notes_on_the_results": {"notes": ["The valence bands are as high at the zone-boundary point k = (0, 0.5, 0), to within 0.01 eV.", "The gap with spin–orbit coupling is HSE06's, less the 0.01 eV that the coupling takes from the gap in r²SCAN on this structure.", "The remaining notes are on the crystal's structure and ground state.", "Its volume ends 7% smaller than in the measured structure from which it began."]}, "run_times": {"this_property": ["HSE06 single point with band energies (80 atoms, 6 k-points, bands at 6 k-points): 45 s on 32 vCPUs (AMD EPYC).", "r²SCAN single point, 2 runs (80 atoms): 12 s (12 k-points) and 29 s (48 k-points) on 16 vCPUs (AMD EPYC).", "r²SCAN single point with band energies, 2 runs (80 atoms, 12 k-points): 26 s (bands at 29 k-points) and 37 s (bands at 61 k-points) on 16 vCPUs.", "r²SCAN+SOC single point with band energies (80 atoms, 12 k-points, with a search for the band edges over many further k-points): 86 s on 16 vCPUs (AMD EPYC).", "Together these used 75 vCPU-minutes.", "Of these, the runs added for a study of the band edges with spin–orbit coupling (methods run: r²SCAN, r²SCAN+SOC) used 51 vCPU-minutes.", "A calculation may also rest on runs that weren't added for it."]}}